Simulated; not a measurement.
{"formula": "C13H11CoNO6", "space_group": "P-1", "property": "refractive index and optical absorption", "method": {"name": "r²SCAN+rVV10 by independent particles, moved to HSE06's gap, without excitons, local fields, phonons or spin–orbit coupling", "program": "dft", "known_error": "We have no test on magnets, and in our tests on 54 other crystals with direct gaps over 1.2 eV, it missed the refractive index measured below the gap by 3% on average."}, "notes": ["The onsets share the error of HSE06's gap. In our tests on 44 magnetic insulators of 3d metals, HSE06 missed the measured gap, mostly an edge of absorption, by 0.7 eV on average, and was usually too wide.", "Coordinates of k are in the reciprocal axes of the conventional cell.", "The remaining notes are on the crystal's structure and ground state.", "Without a U, the gap in r²SCAN+rVV10 of a compound with moments on an open d shell can be several times too narrow.", "r²SCAN+rVV10 can choose the wrong magnetic order, or give one to a crystal that really has none."], "caution": "Some of these results are doubtful; see the notes after them.", "structure": {"cell": {"a": 7.066, "b": 10.108, "c": 9.887, "alpha": 112.49, "beta": 97.76, "gamma": 107.88}, "sites": [["N", "2i", 0.1391, 0.2308, 0.3157], ["H", "2i", 0.0448, 0.4117, 0.4031], ["H", "2i", 0.1415, 0.9961, 0.5914], ["H", "2i", 0.0911, 0.8752, 0.4226], ["H", "2i", 0.1078, 0.4144, 0.8258], ["H", "2i", 0.2552, 0.0598, 0.2468], ["H", "2i", 0.2828, 0.5305, 0.6637], ["H", "2i", 0.2899, 0.8936, 0.6755], ["H", "2i", 0.3972, 0.3426, 0.1848], ["H", "2i", 0.4684, 0.992, 0.832], ["H", "2i", 0.4504, 0.8027, 0.2632], ["H", "2i", 0.5088, 0.1646, 0.4975], ["Co", "2i", 0.0979, 0.8817, 0.882], ["C", "2i", 0.1523, 0.1892, 0.8957], ["C", "2i", 0.1502, 0.3614, 0.4306], ["C", "2i", 0.2005, 0.4598, 0.9422], ["C", "2i", 0.2202, 0.7193, 0.978], ["C", "2i", 0.241, 0.3605, -0.0037], ["C", "2i", 0.2681, 0.1644, 0.3422], ["C", "2i", 0.2857, 0.4275, 0.5746], ["C", "2i", 0.2741, 0.6188, 0.0392], ["C", "2i", 0.3641, 0.4214, 0.1452], ["C", "2i", 0.3919, 0.6787, 0.1894], ["C", "2i", 0.4083, 0.2232, 0.483], ["C", "2i", 0.4177, 0.3567, 0.6041], ["C", "2i", 0.4427, 0.5804, 0.2424], ["O", "2i", 0.107, 0.1387, 0.7547], ["O", "2i", 0.1096, 0.6602, 0.8429], ["O", "2i", 0.1274, 0.1037, 0.9667], ["O", "2i", 0.1893, 0.9229, 0.5228], ["O", "2i", 0.2777, 0.8656, 0.0627], ["O", "2i", 0.3367, 0.9011, 0.7772]], "relaxed_in": "r²SCAN+rVV10", "starting_structure": "a measured one from the Crystallography Open Database"}, "values": {"refractive_index_at_long_wavelengths": 1.76, "electronic_permittivity": 3.1, "refractive_index_at_589_nm": 1.8, "refractive_index_at_589_nm_by_polarisation": {"at 32° from a": 1.54, "at 14° from b": 1.86, "at 36° from c": 1.98}, "birefringence_at_long_wavelengths": 0.398, "birefringence_at_589_nm": 0.441, "abbe_number": 26, "onset_of_direct_absorption_at_1_per_μm_eV": 3.68, "onset_above_band_gap_eV": 0.11, "onset_of_direct_absorption_at_10_per_μm_eV": 5.22, "direct_absorption_at_589_nm_per_μm": 0, "efficiency_of_an_ideal_solar_cell_0.5_μm_thick_by_direct_absorption_percent": 0.6}, "ground_state": {"method": "r²SCAN+rVV10", "program": "dft", "energy_above_hull_meV_per_atom": 163, "magnetic_order": "ferromagnetic", "kind_of_order_is_decided_in_this_method": false}, "notes_on_the_results": {"notes": ["Every transition is moved up by 1.93 eV, which makes the least direct gap 3.58 eV, as in HSE06. That is also its band gap.", "The transition across r²SCAN+rVV10's least direct gap, at the zone-boundary point k = (0, 0.5, −0.5), is forbidden or nearly so: its Kane energy 2|p|²/m is under 0.01 eV. The first transition at that point whose mean Kane energy is 1 eV or more lies 2.01 eV higher.", "Some polarisation reaches 1 per μm at 3.67 eV, and at 4.81 eV all of them do, a spread of 1.14 eV. The first polarisation lies at 58° from b and the last at 29° from a, 76° apart. In between, the strongest absorption falls back to 2.0 per μm, at 3.89 eV.", "Up to 11 eV, the mean ε₂, smoothed by 0.1 eV, has peaks of 3.6 at 5.7 eV, 3.1 at 6.5 eV and 3.3 at 7.4 eV.", "The shift exceeds the gap that it corrects, so the strength of the absorption near the edge is uncertain. Where that absorption is strong, the index is uncertain too, even at long wavelengths. In a magnet one shift for all transitions is crude, and those within an ion's own shell, which colour many such crystals, are missing. Local fields would lower the index and the absorption most for light polarised perpendicular to its layers. In our tests on four layered semiconductors, that index less the one within the layers was 0.2 to 0.6 too high, so a large birefringence may be half the real one, and a small one many times too small or of the wrong sign.", "The remaining notes are on the crystal's structure and ground state.", "Its volume ends 6% smaller than in the measured structure from which it began. The calculation leaves out thermal and zero-point expansion.", "The magnetic order is undecided, since the lowest states are too close to rank with confidence."]}, "run_times": {"this_property": ["HSE06 single point with band energies (64 atoms, 12 k-points, bands at 4 k-points, spin-polarised): 80 s on 32 vCPUs (AMD EPYC).", "r²SCAN+rVV10 single point with independent-particle optics (64 atoms, 96 k-points, 48-point k-mesh for the optics, 283 bands, k·p interpolation between the k-points, spin-polarised): 3.6 min on 16 vCPUs (AMD EPYC).", "r²SCAN+rVV10 single point with independent-particle optics (64 atoms, 96 k-points, 1 k-point for the optics, 92 empty bands, spin-polarised): 5.1 min on 16 vCPUs (AMD EPYC).", "Together these used 3.0 vCPU-hours."]}}